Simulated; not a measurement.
{"property": "binding of a point defect to a dislocation", "host": "InP", "host_structure": "zinc-blende", "dislocation": "30° Shockley partial", "burgers_vector": "1/6⟨112⟩, 2.41 Å long", "line": "⟨110⟩", "glide_plane": "{111}", "core": "P core", "form": "glide set, with its core atoms paired along the line", "defect": "Ge in place of In", "series": ["Substitutes for In, and its vacancy, at the 30° Shockley partial (P core) in InP, by defect", "Ge in place of In at the dislocations of InP, by dislocation"], "definition": "The defect's energy in the perfect crystal less that at its best place found at the core, each over the same cell without it, so that a positive value means attraction. The defect is defined by the atoms added and removed, and may take any shape. The main value has the Fermi level at the middle of each method's own gap, and on each side the charge that HSE06 makes stable there, among those found. The cores' own bands keep their filling.", "cell": "A periodic cell of 576 atoms, 16.7 Å long along the line, has two straight dislocations of opposite sign, joined by a ribbon of intrinsic stacking fault. Each lies 20 Å from the nearest other, and the cell was strained to cancel its mean stress, except along the line. The two cores are chemically unlike, and can carry opposite charges, which shifts each one's electrostatic potential. One dislocation takes the defect.", "method": "Plane-wave PAW DFT in our DFT code, at 0 K, with no vibrations or spin–orbit coupling. Every run has a cutoff of 330 eV (the middle of its fade, and below the program's default for many elements) and Gaussian smearing of 0.01 eV. r²SCAN relaxed the structures, at its own lattice. The values in HSE06 and a dielectric-dependent r²SCAN hybrid (10.3% exact exchange, which is 1/ε∞ in r²SCAN) are single points on those. Each supercell's energy follows our DFT code's search for lower electronic states, magnetic ones included. The reference is a perfect supercell of 576 atoms with the same length along the line. Forces are under 0.02 eV/Å, at the k-point (¼, ¼, ¼). Charged cells have Kumagai and Oba's correction, with r²SCAN's static permittivity (a mean of 12.7), and the two cells are aligned by the potential at the atoms farthest from the cores. A charge counts only where our own test finds its carriers bound to the defect, and not spread through the cell or along a core. A carrier that only a hybrid's own relaxation would trap is missed.", "search": "At the core the learned potential PET-MAD made 67 relaxations, from unlike sites and from random leaps. At each charge of the main search another learned potential relaxed 47 starts. DFT relaxed 25 structures: the lowest of those and some sites picked for their strain or bonding, and at other charges its own lowest and some with a bond opened. The perfect crystal was searched likewise, with 5 in DFT.", "known_errors": "This kind of calculation missed its small check against measurements. In Si, r²SCAN binds neutral O 44% and neutral B 90% more strongly than measured, and neutral Au 53% more weakly, though measurements average over sites. A weaker check of sites, mostly against images of nitride alloys, passed with 9 of 10: in eight cases in GaN, AlN and diamond (four from one experiment) r²SCAN puts the solute on the observed side of the core, as its size alone would, and in GaN it picks the dislocation that gathers more Al, but not the one that gathers more Mg. Binding energies in other hosts, and the charge levels, are unchecked. In 15 repeats, a cell with 1.8 times the atoms changed r²SCAN's binding by 0.025 eV (3%) on average, and by up to 0.08 eV (20%) for a charged dopant in GaAs. In 5, a longer line changed it by 0.016 eV (1%) on average. In 29 random cases, two searches from different seeds, one twice as wide and neither with exchanges of atoms, gave main values within 0.05 eV in 25. For a vacancy and an interstitial in SiC they differed by 0.6 and 0.7 eV (19 and 66%). In 6 cases the energy at some charge differed by over 0.1 eV, so the other charges and the levels are less sure. On 67 bindings in 14 semiconductors, r²SCAN in VASP differed by 0.024 eV (2%) on average, and at most by 0.18 eV (43%), for Cu in InP. That leaves out five in which VASP ended in another spin state, and those in which it gave no value. In 58 tests of r²SCAN, PBEsol and RPBE on small cells, these settings gave forces within 0.5% of those at 600 eV with the default cores.", "doubts": ["A charged defect's binding here includes the electrostatic potential of a charged line, which depends on the distance to the other core, and in a real crystal on its screening."], "charge": {"at_the_core": 1, "in_the_perfect_crystal": 1}, "binding_energy_eV": {"r²SCAN": 0.17, "HSE06": 0.17, "dielectric-dependent r²SCAN hybrid": 0.18}, "agreement": "All find attraction. They span 0.01 eV, or 6% of their mean size.", "by_charge": {"+1": {"r²SCAN at the core": "4 P at 2.33–2.38 Å, 0.0 μB", "r²SCAN in the perfect crystal": "4 P at 2.38–2.39 Å, 0.0 μB", "binding_eV": {"r²SCAN": 0.17, "HSE06": 0.17}}, "0": {"r²SCAN at the core": "4 P at 2.33–2.39 Å, 1.0 μB, and metastable, as freeing carriers to a band gains 0.16 eV", "r²SCAN in the perfect crystal": "4 P at 2.43 Å, 1.0 μB, and metastable, as freeing carriers to a band gains 0.32 eV"}, "−1": {"r²SCAN at the core": "4 P at 2.29–2.45 Å, 0.0 μB", "r²SCAN in the perfect crystal": "3 P at 2.43 Å, 0.0 μB, and metastable, as freeing carriers to a band gains 1.12 eV"}, "−2": {"r²SCAN at the core": "4 P at 2.33–2.55 Å, 1.0 μB, but not stable while the clean core is neutral, so the core itself may hold these carriers", "r²SCAN in the perfect crystal": "not calculated"}, "−3": {"r²SCAN at the core": "4 P at 2.51–2.73 Å, 0.0 μB, but not stable while the clean core is neutral, so the core itself may hold these carriers", "r²SCAN in the perfect crystal": "not calculated"}}, "charge_levels": {"about": "Transitions between the charges that count, in eV above the perfect crystal's valence edge, so with no shallow, hydrogen-like ones. HSE06 has only the charges that r²SCAN makes stable in or near its gap, at the core or in the crystal. The core's are given only within the window in which the clean core stays neutral, as judged by the clean array's bands and by opening a bond to trap two carriers.", "r²SCAN": {"crystal's_gap": 1.03, "in_the_perfect_crystal": "none found", "window": [0.49, 0.99], "at_the_core": {"+1/−1": 0.79}, "binding_eV_with_the_Fermi_level_at_the_window's_ends": [0.17, 0.57]}, "HSE06": {"crystal's_gap": 1.36, "in_the_perfect_crystal": "none found", "window": [0.55, 1.29], "at_the_core": {"+1/−1": 1.09}, "binding_eV_with_the_Fermi_level_at_the_window's_ends": [0.17, 0.58]}}, "by_place": {"about": "r²SCAN's binding at each unlike place that it relaxed, with the charge +1 there and in the perfect crystal. It leaves out 1 where the defect didn't hold that charge or the other dislocation changed, which may be lower.", "columns": ["x from the core's middle (Å)", "y", "the clean site's volume (% over the crystal's)", "nearest atoms", "binding (eV)"], "rows": [[1.0, -6.4, -2.6, "4 P at 2.33–2.38 Å", 0.17], [5.6, 0.5, -1.6, "4 P at 2.33–2.40 Å", 0.08], [-9.3, 10.8, 0.1, "4 P at 2.38–2.39 Å", 0.0, "between the dislocations"], [-3.8, -2.9, -0.8, "4 P at 2.35–2.40 Å", -0.02], [2.0, 0.5, 0.2, "4 P at 2.35–2.43 Å", -0.06], [-2.5, 0.5, 0.7, "4 P at 2.35–2.43 Å", -0.08], [1.9, 0.5, 9.8, "4 P at 2.37–2.53 Å", -0.51]]}, "structures_in_r²SCAN": {"about": "Of the main states. Atoms are given in Å from the guest, with z along the line, and at the core y normal to {111}. The crystal's nearest neighbours are 2.56 Å apart. A Löwdin charge depends on its basis, and suits only a comparison of the two places.", "clean_core": {"period_ang": 8.35, "in_8.35_ang_of_line": {"rings_of_3_4_5_or_7_atoms": {"5": 3}, "atoms_without_their_four_usual_neighbours": {"P bonded to 3 In and 1 P": 2}}, "shortest_and_longest_bonds_ang": {"In–P": [2.51, 2.68], "P–P": [2.24, 2.24]}, "least_and_greatest_bond_angle_deg": [89, 127]}, "at_the_core": {"ang_from_the_core's_middle": 6.5, "side": "the extra half-plane's (compressed)", "clean_site's_Voronoi_volume_percent_over_the_crystal's": -2.6, "clean_site's_neighbours": {"P": 4}, "electron's_potential_energy_at_the_clean_site_over_the_far_atoms'_eV": 0.01, "nearest_atoms": "4 P at 2.33–2.38 Å", "ang_off_its_site": 0.06, "host_atoms_that_moved_over_0.3_bonds": 0, "Lowdin_charge_e": 0.35, "moment_added_to_the_cell_muB": 0.0, "charge_correction_eV": 0.06, "atoms": ["Ge 0.00 0.00 0.00", "P 0.03 2.33 0.00", "P 1.10 -0.71 1.96", "P -2.26 -0.72 0.11", "P 1.10 -0.71 -1.99", "In 3.57 0.12 1.91", "In 1.18 -3.31 2.03", "In -2.38 -3.31 0.08", "In -1.26 3.37 -1.95", "In 1.18 -3.31 -2.10", "In -3.60 0.07 -1.96", "In -1.22 3.36 2.00", "In -0.08 0.16 -4.15", "In -0.08 0.16 4.15", "In 2.38 3.44 -0.21", "In 3.57 0.11 -2.21", "In -3.59 0.08 2.22"]}, "in_the_perfect_crystal": {"nearest_atoms": "4 P at 2.38–2.39 Å", "ang_off_its_site": 0.0, "host_atoms_that_moved_over_0.3_bonds": 0, "Lowdin_charge_e": 0.35, "moment_added_to_the_cell_muB": 0.0, "charge_correction_eV": 0.06, "atoms": ["Ge 0.00 0.00 0.00", "P 0.00 2.38 0.00", "P -2.25 -0.80 0.00", "P 1.12 -0.79 1.95", "P 1.12 -0.79 -1.95", "In -1.21 3.36 2.10", "In -1.21 3.36 -2.10", "In -3.58 0.02 -2.10", "In -3.58 0.02 2.10", "In 3.60 0.02 2.05", "In 1.18 -3.40 2.05", "In 1.18 -3.40 -2.05", "In 3.60 0.02 -2.05", "In -2.37 -3.41 0.00", "In 2.42 3.37 0.00", "In -0.03 0.02 4.15", "In -0.03 0.02 -4.16"]}}, "run_times": ["r²SCAN relaxation of the host alone in the dipole's cell, with a search for lower electronic states, in our DFT code (576 atoms): 53 s on one H100.", "a search of a defect's sites and shapes, with the learned potential PET-MAD, 2 runs (576 atoms): 193 to 271 s each on 16 vCPUs (AMD EPYC, Intel Xeon).", "r²SCAN relaxation of the defect in the dipole's cell, with a search for lower electronic states, in our DFT code, 25 runs (576 atoms): 49 to 190 s each on one H100.", "relaxations with a learned potential, and not DFT, 8 runs (576 atoms): 4 to 10 s each on one shared H100.", "r²SCAN relaxation of the host after the guest has left, in the dipole's cell, with a search for lower electronic states, in our DFT code, 6 runs (576 atoms): 58 to 93 s each on one H100.", "HSE06 single point of the defect in the dipole's cell, with a search for lower electronic states, in our DFT code, 3 runs (576 atoms): 124 to 128 s each on one H100.", "HSE06 single point of the host alone in the dipole's cell, with a search for lower electronic states, in our DFT code (576 atoms): 116 s on one H100.", "r²SCAN relaxation of carriers that the clean core traps, in the dipole's cell, with a search for lower electronic states, in our DFT code, 2 runs (576 atoms): 64 to 370 s each on one H200.", "HSE06 single point of carriers that the clean core traps, in the dipole's cell, with a search for lower electronic states, in our DFT code (576 atoms): 123 s on one H100.", "dielectric-dependent r²SCAN hybrid single point of the defect in the dipole's cell, with a search for lower electronic states, in our DFT code (576 atoms): 164 s on one H100.", "dielectric-dependent r²SCAN hybrid single point of the host alone in the dipole's cell, with a search for lower electronic states, in our DFT code (576 atoms): 146 s on one H200.", "r²SCAN relaxation of the host alone in the perfect supercell, with a search for lower electronic states, in our DFT code (576 atoms): 46 s on one H100.", "r²SCAN relaxation of the defect in the perfect supercell, with a search for lower electronic states, in our DFT code, 5 runs (576 atoms): 50 to 162 s each on one H100.", "HSE06 single point of the defect in the perfect supercell, with a search for lower electronic states, in our DFT code, 2 runs (576 atoms): 120 to 152 s each on one H100.", "HSE06 single point of the host alone in the perfect supercell, with a search for lower electronic states, in our DFT code (576 atoms): 111 s on one H200.", "dielectric-dependent r²SCAN hybrid single point of the defect in the perfect supercell, with a search for lower electronic states, in our DFT code (576 atoms): 166 s on one H100.", "dielectric-dependent r²SCAN hybrid single point of the host alone in the perfect supercell, with a search for lower electronic states, in our DFT code (576 atoms): 148 s on one H200."]}